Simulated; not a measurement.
{"formula": "PbCr3(BO3)4", "space_group": "R32", "property": "orbital make-up of the electronic states", "method": {"name": "r²SCAN+U (U = 1 eV on Cr), with Löwdin's projections of the states", "program": "our DFT code", "known_error": "In our tests on eleven compounds of Cr to Ni, VASP's U, which acts on other orbitals than our DFT code's, gave the d states 1 to 9 points more of the valence edge, in one made the lowest empty state another band's, and moved the d states' centre up by up to 0.4 eV and the anion's p down by up to 0.6 in the five where those were compared, while another choice of orbitals often changes a share by 10 to 60% of itself."}, "notes": ["Our DFT code projects the states on free atoms' orbitals, made orthogonal by Löwdin's method, and our own script averages over energy, so counts and shares are approximate.", "A shell's centre is the mean energy of the middle 80% of its filled states, over all its element's atoms, and its marks are the means around their 10% and 90% points. Its count includes its share of the bonds, so a formally empty shell has one too.", "What a shell has below the lowest energy that is counted, as in the 2s bands of N, O and F, is left out, so its count can be short.", "Energies are from the Fermi level, and states are counted down to −12 eV, or −17 for Pb 6s. A shell may have gaps between its marks, so its centre is a mean and needn't be a level. Weight in a distant band can pull a mark far out, and the centre too.", "The U lowers the filled states of the shell that it acts on and raises the empty ones, so these figures depend on its size.", "Densities of states are of both spins, and are converged to about 5%, except beside narrow peaks and in dips. Those at the Fermi level are averaged over about 0.1 eV, so beside a steep edge they take in its tail.", "The rest of the states lies in shells that aren't named, such as most elements' outer s, or in no orbital, as between the atoms. Most metals' empty p shells aren't projected on, so their neighbours' counts and shares take in part of that weight.", "These states are calculated without spin–orbit coupling, which would split Pb 6p.", "The remaining notes are on the crystal's structure and ground state.", "r²SCAN+U can choose the wrong magnetic order, or give one to a crystal that really has none."], "caution": "Some of these results are doubtful; see the notes after them.", "values": {"filled_shells": {"Pb 6s": {"electrons_per_atom": 1.7, "centre_eV": -5.61, "lower_mark_eV": -8.2, "upper_mark_eV": -0.4}, "Pb 6p": {"electrons_per_atom": 0.8, "centre_eV": -4.19, "lower_mark_eV": -6.5, "upper_mark_eV": -1.4}, "Cr 3d": {"electrons_per_atom": 4.0, "centre_eV": -2.36, "lower_mark_eV": -6.2, "upper_mark_eV": -0.3}, "B 2p": {"electrons_per_atom": 1.0, "centre_eV": -5.5, "lower_mark_eV": -7.0, "upper_mark_eV": -2.7}, "O 2p": {"electrons_per_atom": 4.9, "centre_eV": -3.89, "lower_mark_eV": -7.1, "upper_mark_eV": -1.3}}, "states_at_the_fermi_level_per_eV_per_atom": 0.043, "mean_states_per_eV_per_atom_in_ranges_from_the_fermi_level": {"−1.5 to 0 eV": 0.41, "−0.3 to 0 eV": 0.48, "0 to 0.3 eV": 0.033, "0 to 1.5 eV": 0.033}, "shares_at_the_fermi_level_percent": {"O 2p": 47, "Cr 3d": 46, "Pb 6s": 2, "B 2p": 1, "the rest": 4}, "states_at_the_fermi_level_per_eV_per_atom_of_its_element": {"Pb 6s": 0.021, "Pb 6p": 0.003, "Cr 3d": 0.13, "B 2p": 0.002, "O 2p": 0.034}}, "structure": {"cell": {"a": 9.535, "c": 7.509}, "sites": [["Pb", "3a", 0, 0, 0], ["Cr", "9d", 0.5563, 0, 0], ["B", "3b", 0, 0, 0.5], ["B", "9e", 0.4429, 0, 0.5], ["O", "9e", 0.5877, 0, 0.5], ["O", "9e", 0.8551, 0, 0.5], ["O", "18f", 0.0314, 0.2214, 0.1879]], "relaxed_in": "r²SCAN+U (U = 1 eV on Cr)", "starting_structure": "a calculated one from the Alexandria database"}, "ground_state": {"method": "r²SCAN+U", "program": "our DFT code", "energy_above_hull_meV_per_atom": 40, "magnetic_order": "ferromagnetic"}, "notes_on_the_results": {"notes": ["Averaged over about 0.1 eV, the curve that gives the ranges' means has 0.100 at its own Fermi level, so the figures at the Fermi level depend much on how the states are smeared and sampled.", "Within 1.5 eV of the Fermi level the density of states, per eV and atom and averaged over about 0.1 eV, is highest (0.66) at −0.30 eV. It stays above half of that from −0.88 to −0.08 eV. Within 1.5 eV of the Fermi level it is lowest (0.000) at the upper end of that range.", "The remaining notes are on the crystal's structure and ground state.", "The electrons with a U may settle in several states, and this is the lowest that a search found in this cell.", "The crystal comes out as a metal with its U, which suits insulators: a U favours moments, and an order of charges or orbitals that would open a gap can be missed."]}, "run_times": {"this_property": ["Our DFT code, r²SCAN+U single point with density of states (20 atoms, 7×7×7 k-mesh, 12×12×12 k-mesh for the density of states, spin-polarised): 3.2 min on 16 vCPUs (Intel Xeon)."]}}